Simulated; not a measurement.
{"molecule": "GeH2(thf)", "what": "The cross section and rate for the ionisation of dihydrido(tetrahydrofuran)germanium by electrons, with its polarisability, in the gas", "formula": "C4H10GeO", "ligands": {"thf": "tetrahydrofuran"}, "about": "Each species is calculated as one molecule in vacuum, in its lowest form found. Molecules are chosen to fill series, and some have never been made.", "series": ["The ions of MH2(thf), in the gas", "The ions of GeH2L (L neutral), in the gas"], "method": {"structure": "The lowest form found of the neutral, a singlet, from starts that the learned potential OrbMol-v2 proposed. It was relaxed in ωB97X-D3(BJ), in PySCF.", "cross_section": "The binary-encounter-Bethe (BEB) model of Kim and Rudd (Phys. Rev. A 50, 3954), a formula with no fitted constant, on the binding and kinetic energies of Hartree–Fock orbitals from PySCF 2.15.1. Those are in def2-TZVP. The level with the largest share (96%) of the orbital that ωB97X-D3(BJ)'s ion lacks is moved to ωB97M-V's vertical ionisation energy, as is any that lies above that, and the others keep Hartree–Fock's energies, which are often too deep. The rates depend strongly on those levels, so they're rougher than the peak. It's the total over all the ions that a collision gives, but leaves out excitation followed by autoionisation. Orbitals of like energies are listed together. Atoms beyond Ne have that basis uncontracted, and SBKJC core potentials, after Huo and Kim (Chem. Phys. Lett. 319, 576). Ionisation from those cores is left out.", "on_G₀W₀'s_levels": "The same sum, on ωB97X-D3(BJ)'s orbitals in that basis, with their binding energies from PySCF's G₀W₀ (density-fitted, by analytic continuation), and with no level moved. Each estimates a band of the photoelectron spectrum, without spin–orbit coupling, though beyond about 20 eV a real band often breaks up into satellites. Levels that DFT puts deeper than 40 eV only keep DFT's energies, and are marked so. A level's make-up is Löwdin's, in the free atoms' orbitals.", "dipole_and_polarisability": "ωB97M-V without its VV10 term, in PySCF, with all electrons in x2c-TZVPPall and diffuse functions. The polarisability is the electronic part alone, from the dipole in small static fields."}, "checks_against_measurements": ["On 13 measured peak cross sections of main-group molecules (etchants, CO2 and halides of Si, Ga, Ge and Sn), BEB on Hartree–Fock's levels is off by a mean of 1.54 Å² (20.6%), and it misses the limits that were set beforehand (20% in values, 50% in their differences, and 85% of those with the right sign). Its mean signed error is -9.8%, and its largest is 3.71 Å². Its differences between related molecules are 38% off, and 10 of the 11 that are clearly not zero have the right sign. On those 13, BEB on G₀W₀'s levels is off by 22.7%, and misses the limits too. On 7 more (alcohols, oxides of nitrogen and C2H2), which are too few to judge, the two are off by 12.5% and 20.6%, or 16.1% and 19.5% with a rough value for SiMe4.", "The rates, and the cross sections away from the peak, aren't checked.", "On 240 measured photoelectron bands up to 20 eV, of 50 small closed-shell molecules with no metal (matched in order), G₀W₀ is off by a mean of 0.24 eV (1.6%) and at most 1.0 eV, which passes the limit of 3% that was set beforehand. On 58 measured first bands of closed shells, many with heavy atoms, G₀W₀ is off by a mean of 0.15 eV (1.3%) and at most 0.5 eV, which passes the limit of 3% that was set beforehand. Radicals' aren't checked.", "On 16 measured polarisabilities (of hydrides, halides, three metallocenes and OsO4), ωB97M-V is off by a mean of 0.31 Å³ (3.6%), which passes the limit of 6% that was set beforehand, as do its trends. It had no case like this one, so this counts as unchecked."], "vertical_ionisation_energy_eV": {"ωB97M-V": 7.88, "PBE0-D3(BJ)": 7.78, "r²SCAN-D4": 7.78, "B2GP-PLYP-D3(BJ)": 7.82, "CCSD(T)": 7.95}, "Hartree–Fock_orbitals_[binding_eV,kinetic_eV,electrons]": [[7.9, 12.4, 2, "moved to the ionisation energy"], [10.8, 14.3, 2], [12.8, 49.9, 2], [13.3, 30.4, 2], [13.8, 37.4, 2], [14.2, 35.7, 2], [14.4, 40.2, 2], [15.8, 36.5, 2], [16.7, 31.7, 2], [17.0, 20.9, 2], [17.6, 37.7, 2], [19.4, 30.9, 2], [20.2, 31.5, 2], [22.6, 38.3, 2], [23.2, 40.7, 2], [27.8, 40.0, 2], [29.4, 39.9, 2], [38.8, 66.3, 2], [306.8, 436.0, 8], [560.9, 794.4, 2]], "BEB_cross_section_Å²": {"8 eV": 0.0459, "10 eV": 0.831, "12 eV": 1.72, "15 eV": 3.32, "20 eV": 6.52, "30 eV": 11.3, "50 eV": 15.1, "70 eV": 15.7, "100 eV": 15.1, "200 eV": 11.8, "500 eV": 6.89, "1000 eV": 4.16}, "its_peak": {"eV": 70, "Å²": 15.7}, "BEB_rate_coefficient_for_Maxwellian_electrons_m³_per_s": {"kT = 2 eV": {"value": 9.3e-16, "with_the_methods'_highest_and_lowest_ionisation_energies": [9e-16, 9.9e-16]}, "kT = 3 eV": {"value": 5.3e-15, "with_the_methods'_highest_and_lowest_ionisation_energies": [5.2e-15, 5.5e-15]}, "kT = 5 eV": {"value": 2.7e-14, "with_the_methods'_highest_and_lowest_ionisation_energies": [2.6e-14, 2.8e-14]}, "kT = 10 eV": {"value": 1.2e-13, "with_the_methods'_highest_and_lowest_ionisation_energies": [1.2e-13, 1.2e-13]}}, "on_G₀W₀'s_levels": {"G₀W₀_levels_[binding_eV,kinetic_eV,electrons,make-up]": [[7.9, 13.1, 2, "60% Ge 4p, 22% Ge 4s"], [10.3, 15.4, 2, "59% H 1s, 36% Ge 4p"], [11.4, 53.0, 2, "57% O 2p, 22% H 1s"], [12.7, 31.0, 2, "51% C 2p, 48% H 1s"], [12.9, 41.9, 2, "55% C 2p, 20% O 2p"], [13.3, 38.0, 4, "66% C 2p"], [14.9, 36.3, 2, "53% C 2p, 30% H 1s"], [15.4, 34.1, 2, "51% C 2p, 23% H 1s"], [15.8, 19.7, 2, "32% Ge 4s, 32% H 1s"], [16.4, 39.0, 2, "47% C 2p, 23% H 1s"], [17.8, 28.7, 2, "58% C 2p, 20% H 1s"], [18.2, 29.2, 2, "30% O 2p, 26% C 2p"], [20.4, 39.8, 2, "30% C 2p, 29% C 2s"], [20.8, 41.5, 2, "31% C 2s, 27% C 2p"], [24.6, 41.4, 2, "53% C 2s, 21% H 1s"], [25.6, 41.3, 2, "54% C 2s"], [33.0, 66.1, 2, "58% O 2s"], [280.9, 435.5, 8, "99% C 1s", "DFT's"], [524.6, 793.8, 2, "100% O 1s", "DFT's"]], "BEB_cross_section_Å²": {"8 eV": 0.0223, "10 eV": 0.776, "12 eV": 1.78, "15 eV": 3.75, "20 eV": 7.51, "30 eV": 12.9, "50 eV": 16.9, "70 eV": 17.5, "100 eV": 16.7, "200 eV": 13.0, "500 eV": 7.51, "1000 eV": 4.52}, "its_peak": {"eV": 68, "Å²": 17.5}, "BEB_rate_coefficient_for_Maxwellian_electrons_m³_per_s": {"kT = 2 eV": 9.7e-16, "kT = 3 eV": 5.8e-15, "kT = 5 eV": 3e-14, "kT = 10 eV": 1.4e-13}, "agreement": "Its first level, at 7.94 eV, is 1% above ωB97M-V's vertical ionisation energy. Its peak is 11% above that on Hartree–Fock's levels, and its rate at kT = 3 eV is 9% above theirs."}, "in_ωB97M-V": {"dipole_moment_D": 4.71, "mean_polarisability_Å³": 13.7}, "atoms_in_ωB97X-D3(BJ)_Å": "Ge 0.000 0.000 0.000; H 1.237 -0.573 -0.841; H -1.040 -0.361 -1.150; C -0.285 -4.344 0.635; C 0.361 -3.878 1.964; C 0.664 -2.396 1.734; O -0.273 -1.997 0.715; C -0.312 -3.083 -0.233; H 0.287 -5.146 0.147; H -1.303 -4.720 0.809; H -0.339 -4.004 2.802; H 1.277 -4.435 2.209; H 0.497 -1.746 2.602; H 1.686 -2.234 1.350; H -1.218 -2.950 -0.836; H 0.572 -2.999 -0.886", "run_times": ["ωB97X-D3(BJ) relaxations of a neutral species, with its vibrations, and its single points in four functionals and with spin–orbit coupling, and its ions at that structure, its Hartree–Fock orbitals and its dipole in small fields, in PySCF (16 atoms): 361 s on 8 vCPUs (AMD EPYC).", "ωB97X-D3(BJ) single points of a neutral and its cation, with the neutral's Hartree–Fock orbitals and G0W0 levels, in PySCF (16 atoms): 125 s on 4 vCPUs (Intel Xeon)."]}